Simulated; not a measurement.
{"formula": "AgCu2PS4", "space_group": "Pmn2_1", "property": "surface energy and band edges", "of": {"face": "(1 2 0)", "termination": "CuS, with Ag at 0.28 Å, S at 0.36 Å and 2 S at 1.29 Å beneath it as cut"}, "method": {"name": "r²SCAN on a slab, with HSE06 for the band edges that are marked so", "program": "dft", "known_error": "In our tests on ten faces, ionisation energies were on average 0.4 eV off in HSE06 and 0.8 in r²SCAN, and up to 1.1 and 1.7 too low (MgO), and seven faces' affinities 0.3 and 0.4 eV off on average, and up to 0.9 and 1.2; the surface energy is untested."}, "notes": ["The cut isn't flat, but goes round some atoms.", "The cut breaks 7.8 Cu–S (2.29 to 2.31 Å) and 2.0 Ag–S (2.58 Å) bonds per nm², for the two new faces together.", "The slab is bare and stoichiometric. A learned potential (PET-OMat) chose its cut and starting positions, from which r²SCAN relaxed it, with its middle held. A reconstruction may have been missed.", "The remaining notes are on the crystal's structure and ground state.", "r²SCAN puts Cu's and Ag's filled d levels too high, so such a compound's gap is typically 0.6 to 1.1 eV too narrow, and can close."], "structure": {"cell": {"a": 7.633, "b": 6.267, "c": 6.176}, "sites": [["Ag", "2a", 0, 0.1486, 0], ["Cu", "4b", 0.2486, 0.3187, 0.5009], ["P", "2a", 0, 0.8129, 0.5085], ["S", "2a", 0, 0.1343, 0.5937], ["S", "2a", 0, 0.779, 0.174], ["S", "4b", 0.2204, 0.6622, 0.6333]], "relaxed_in": "r²SCAN", "starting_structure": "a calculated one from the Materials Project", "slab": {"atoms": 96, "thickness_A": 17.4, "surface_cell": {"a": 6.18, "b": 16.5, "gamma": 90.0}}}, "values": {"surface_energy_J_per_m2": 0.23, "ionisation_energy_eV": 5.16, "electron_affinity_eV": 3.64, "ionisation_energy_hse06_eV": 5.78, "electron_affinity_hse06_eV": 3.36, "gap_at_face_eV": 1.52, "tensile_surface_stress_averaged_over_directions_N_per_m": -0.1, "outer_atoms_move_out_from_slab_middle_A": {"Cu": -0.6, "S": 0.06}}, "ground_state": {"method": "r²SCAN", "program": "dft", "energy_above_hull_meV_per_atom": 0, "magnetic_order": "none"}, "run_times": {"this_property": ["The learned potential PET-OMat, first guess at the structure, which DFT may not use (16 atoms): 7 s on 4 vCPUs (Intel Xeon).", "The learned potential PET-OMat, screening and relaxations of candidate slabs, 3 runs (at most 128 atoms): from 70 s (1 face) to 7.1 min (14 faces) on 16 vCPUs (AMD EPYC), summing to 11 min.", "r²SCAN relaxation in a fixed cell, 6 runs (cell with vacuum): from 43 s (32 atoms, 9 k-points, 4 steps) to 13 min (96 atoms, 3 k-points, 6 steps) on 16 vCPUs, summing to 26 min.", "r²SCAN single point, 7 runs: from 11 s (16 atoms, 48 k-points) to 3.9 min (64 atoms, 2 k-points, cell with vacuum) on 4 vCPUs, summing to 9.6 min.", "r²SCAN single point, 5 runs (cell with vacuum): from 40 s (48 atoms, 12 k-points) to 5.9 min (96 atoms, 8 k-points) on 16 vCPUs, summing to 12 min.", "r²SCAN single point with band energies, 3 runs (cell with vacuum): from 1.8 min (48 atoms, 12 k-points, bands at 16 k-points) to 22 min (96 atoms, 8 k-points, bands at 14 k-points) on 16 vCPUs, summing to 31 min.", "r²SCAN single point with band energies (16 atoms, 36 k-points, bands at 1 k-point): 10 s on 4 vCPUs (AMD EPYC).", "HSE06 single point with band energies (16 atoms, 36 k-points, bands at 4 k-points): 2.0 min on 16 vCPUs (Intel Xeon).", "HSE06 single point, 2 runs (4 k-points, cell with vacuum): 4.0 min (32 atoms) and 30 min (48 atoms) on 16 vCPUs (AMD EPYC).", "HSE06 single point (64 atoms, 2 k-points, cell with vacuum): 15 min on 32 vCPUs (Intel Xeon).", "Together these used 40 vCPU-hours.", "These runs were for 3 cuts of its faces together."]}}